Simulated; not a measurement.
{"formula": "Sc5Hf3N8", "space_group": "R-3m", "property": "pair of antisites", "of": {"defect": "Hf and Sc on each other's sites", "charge": 0}, "method": {"name": "r²SCAN supercell, relaxed in a fixed cell", "program": "dft", "known_error": "It wasn't checked against measurement; in our tests larger cells changed it by up to 0.52 eV, and may change it by more where the two atoms aren't neighbours or leave their sites."}, "notes": ["Two nearby atoms of unlike elements, from among Hf and Sc, were exchanged in a supercell of 96 atoms that repeats every 11.0 Å, and all atoms were relaxed in the fixed cell.", "An element's sites are numbered in the order in which the structure lists them.", "The values leave out spin–orbit coupling."], "structure": {"cell": {"a": 6.371, "c": 15.608}, "sites": [["Sc", "3a", 0, 0, 0], ["Sc", "3b", 0, 0, 0.5], ["Sc", "9d", 0.5, 0, 0.5], ["Hf", "9e", 0.5, 0, 0], ["N", "6c", 0, 0, 0.2516], ["N", "18h", 0.1652, 0.8348, 0.5848]], "relaxed_in": "r²SCAN", "starting_structure": "a calculated one from the Alexandria database"}, "values": {"energy_to_exchange_two_nearby_atoms_eV": 0.06}, "ground_state": {"method": "r²SCAN", "program": "dft", "energy_above_hull_meV_per_atom": 0, "magnetic_order": "none"}, "notes_on_the_results": {"notes": ["The cheapest pair is Hf–Sc3 (3.19 Å), whose exchange takes 0.06 eV.", "The mean distance to the atoms that were nearest to each site goes from 2.23 to 2.26 Å with Sc on Hf's site (6 N) and from 2.27 to 2.25 Å with Hf on Sc3's site (6 N).", "A learned potential (PET-OMat) gave DFT its first guesses, and found no other low minimum by pushing the atoms around this pair, leaving aside any in which it goes back. Also relaxed: Hf–Sc2 (3.19 Å), at the same energy; Hf–Sc1 (3.19 Å), at the same energy."]}, "run_times": {"this_property": ["The learned potential PET-OMat, relaxations of a supercell with an antisite pair (96 atoms, 3 defect positions): 40 s on 16 vCPUs (AMD EPYC).", "r²SCAN relaxation in a fixed cell, 4 runs (96 atoms, 3×3×3 k-mesh): from 2.1 min (3 steps) to 2.2 min (4 steps) on 16 vCPUs (AMD EPYC), summing to 8.5 min.", "r²SCAN single point, 9 runs (96 atoms): from 3.2 min (3×3×3 k-mesh, spin-polarised) to 10 min (180 k-points) on 16 vCPUs (AMD EPYC), summing to 48 min.", "r²SCAN single point (16 atoms, 1,080 k-points): 83 s on 16 vCPUs (AMD EPYC).", "r²SCAN single point (16 atoms, 162 k-points): 17 s on 4 vCPUs (AMD EPYC 9R45).", "Together these used 16 vCPU-hours.", "Its runs, timed or not, include those on the perfect crystal."]}}